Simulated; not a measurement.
{"formula": "TeI4", "space_group": "I4_1/amd", "property": "relaxed structure and ground state", "method": {"name": "rVV10", "program": "VASP 6.6.1", "in_general": "The crystal is relaxed with density functional theory in VASP, a plane-wave PAW code, using rVV10, a nonlocal van der Waals functional, with spin. DFT starts from a learned potential's guess (PET-MAD or PET-OMat) where that lies near the starting structure, and from the starting structure too where the guess goes far. A few collinear magnetic orders are tried wherever a moment survives, and the relaxation keeps the starting symmetry unless such an order lowers it. All this is at 0 K, for perfectly ordered crystals, without zero-point energy, spin–orbit coupling or a Hubbard U. VASP gives the energies, forces and stresses, and our own optimiser moves the atoms and the cell, with the stress corrected for the finite cutoff.", "caveats": ["Spin–orbit coupling, which is left out, may narrow this gap. In our tests on 207 iodides, pooled over methods from PBE and r²SCAN to hybrids and G₀W₀, it took 0.2 eV off the gap in the median, and up to 0.5."]}, "values": {"volume_Å3_per_atom": 42.35, "density_g_per_cm3": 4.98, "formation_energy_eV_per_atom": -0.087, "band_gap_eV": 1.17, "least_direct_gap_eV": 1.2, "magnetic_order": "none"}, "structure": {"origin_choice": 2, "cell": {"a": 16.952, "c": 11.789}, "sites": [["Te", "16h", 0, 0.1091, 0.2273], ["I", "16h", 0, 0.1178, 0.5077], ["I", "16h", 0, 0.1265, -0.0116], ["I", "32i", 0.1273, -0.0011, 0.2396]], "relaxed_in": "rVV10", "starting_structure": "a calculated one from the Materials Project", "before_relaxation": {"space_group": "I4_1/amd", "origin_choice": 2, "cell": {"a": 17.337, "c": 12.095}, "sites": [["Te", "16h", 0, 0.1116, 0.23], ["I", "16h", 0, 0.124, 0.5014], ["I", "16h", 0, 0.1259, 0.0015], ["I", "32i", 0.1201, 0.0045, 0.2399]]}}, "notes_on_the_results": {"notes": ["Relaxed TeI₄: space group I4_1/amd, 40 atoms in the primitive cell, 42.35 Å³ per atom, 4.98 g/cm³", "Neighbours: Te has 6 I (3 at 2.83 to 2.86 and 3 at 3.28 to 3.31 Å). I1 has 3 Te (2 at 3.28 and 1 at 3.31 Å). I2 has 1 Te at 2.83 Å. I3 has 1 Te at 2.86 Å.", "The strongest bonds, judged by their lengths, form separate Te₄I₁₆ groups, and the shortest contact between those is I–I at 3.98 Å.", "Formation energy: −0.087 eV per atom, from trigonal Te (space group P3_121) and solid I₂ (space group Cmce).", "Magnetism: no moments survive from a start with parallel spins.", "Band gap (rVV10): 1.17 eV, indirect, from Γ to a point near k = (1, 0, 0.07). The least direct gap is 1.20 eV, at a point near k = (1, 0, 0.07). Spin–orbit coupling, which is left out, may narrow this gap. In our tests on 207 iodides, pooled over methods from PBE and r²SCAN to hybrids and G₀W₀, it took 0.2 eV off the gap in the median, and up to 0.5. Here k is in the reciprocal axes of the conventional cell."]}, "run_times": {"this_calculation": ["The learned potential PET-MAD, first guess at the structure, which DFT may not use (40 atoms): 12 s on 4 vCPUs (AMD EPYC).", "VASP, rVV10 single point (40 atoms, 4 k-points, spin-polarised, light settings): 4.0 min on 32 vCPUs (Intel Xeon).", "The learned potential PET-OMat, finite-difference Hessian to precondition DFT's relaxation, 2 runs (40 atoms): 11 to 13 s each on 4 vCPUs (AMD EPYC).", "VASP, rVV10 relaxation, 2 runs (40 atoms): 14 min (3×3×3 k-mesh, 3 steps) and 24 min (4 k-points, 8 steps) on 32 vCPUs.", "VASP, rVV10 single point with band energies (40 atoms, 2×2×2 k-mesh, bands at 123 k-points): 33 min on 32 vCPUs (AMD EPYC).", "Together these used 40 vCPU-hours."]}}